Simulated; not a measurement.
{"formula": "Ra3Os2O9", "space_group": "R-3m", "property": "refractive index and optical absorption", "method": {"name": "r²SCAN by independent particles, moved to HSE06's gap, without excitons, local fields, phonons or spin–orbit coupling", "program": "dft", "known_error": "Our tests don't cover a spectrum that fails its checks."}, "notes": ["The remaining notes are on the crystal's structure and ground state.", "Nearly all the compounds of Ra from which the hull is built are copies of like elements' compounds, so a missing competing phase is likelier than usual.", "The ground state's band edges weren't searched for again with spin–orbit coupling, so its gap with that may be too wide. The ground state's two gaps alone don't show whether spin–orbit coupling has inverted the bands.", "The magnetic orders were compared without spin–orbit coupling, which is strong on Os, and can change which is lowest.", "r²SCAN can choose the wrong magnetic order, or give one to a crystal that really has none."], "caution": "Some of these results are doubtful; see the notes after them.", "values": {"refractive_index_at_589_nm": null, "onset_of_direct_absorption_at_1_per_μm_eV": null}, "structure": {"cell": {"a": 5.805, "c": 21.25}, "sites": [["Ra", "3a", 0, 0, 0], ["Ra", "6c", 0, 0, 0.2122], ["Os", "6c", 0, 0, 0.3894], ["O", "9e", 0.5, 0, 0], ["O", "18h", 0.1547, 0.8453, 0.5643]], "relaxed_in": "r²SCAN", "starting_structure": "a guess, made by putting other elements into another crystal's structure, with its cell estimated from like compounds, by learned potentials and a fit to DFT's volumes"}, "ground_state": {"method": "r²SCAN", "program": "dft", "energy_above_hull_meV_per_atom": 0, "magnetic_order": "antiferromagnetic"}, "notes_on_the_results": {"notes": ["The unshifted direct gap is under 0.15 eV. The dipoles grow as one over that gap, and a shift doesn't shrink them, so the absorption near the edge can be far too high. So none of the figures in these notes is given as a value.", "Optical spectrum by independent particles, in the DFT code with r²SCAN, without excitons, local fields, phonons or spin–orbit coupling. Every transition is moved up by 0.99 eV, which makes the least direct gap 1.09 eV, as in HSE06. That is also its band gap, to within 0.02 eV.", "The transition across r²SCAN's least direct gap is weak: its Kane energy 2|p|²/m is 0.02 eV, as a mean over polarisations (0.01 across c and 0.05 along c). No transition at that point up to 3.0 eV higher has a mean Kane energy of 1 eV. But absorption is strong just above that gap, from transitions at other k-points, so this one doesn't describe the edge, which is given no Kane energy.", "Averaged over polarisations, absorption reaches 1 per μm (10⁴ cm⁻¹) at 1.09 eV, which is at the band gap of 1.08 eV, and 10 per μm at 1.12 eV. At 589 nm (2.10 eV) it is 48 per μm.", "Up to 8 eV, the mean ε₂, smoothed by 0.1 eV, has peaks of 29 at 1.5 eV, 6.0 at 4.8 eV and 3.8 at 7.5 eV.", "With the ions held, the mean permittivity is 12.96 in the static limit, for a long-wave index of 3.60 and a birefringence of 1.528. At 589 nm the mean refractive index is 1.60 (1.52 across c and 1.76 along c), with a birefringence of 1.644. That photon's energy lies above the direct gap, so the index there is the real part of a complex one, and can change fast with the wavelength. The mean index doesn't rise from 656 nm to 486, where it is 1.65 and 1.54, so it has no Abbe number.", "Sunlight (AM1.5G) offers 44.5 mA/cm² above the band gap of 1.08 eV, of which a film 500 nm thick on a mirror, with no reflection at its front, absorbs 44.4. With only the radiative loss of a perfect absorber with that gap, the film's efficiency would be 32.4%.", "The shift exceeds the gap that it corrects, so the strength of the absorption near the edge is uncertain. In a magnet one shift for all transitions is crude, and those within an ion's own shell, which colour many such crystals, are missing. Its magnetic order, with its orbitals, has less symmetry than the given structure, and so adds to any difference between polarisations. Domains, or warmth, would average that part out. If p, d or f levels of Os form a band edge, spin–orbit coupling mixes them, which can brighten a weak or forbidden transition, though not one that parity forbids.", "The order of its spins splits polarisations that the given structure makes alike, so the spread of the onsets is unsure, and the birefringence may owe something to that order.", "HSE06 can hold up moments and open a false gap in a compound of a 4d or 5d metal that is really a metal, as many ruthenates and molybdates are.", "The remaining notes are on the crystal's structure and ground state.", "In its magnetic order, a distortion strains the crystal by up to 1.4% and shifts atoms by up to 0.04 Å, which is averaged out in the structure that is given.", "Without a U, the gap in r²SCAN of a compound with moments on an open d shell can be several times too narrow."]}, "run_times": {"this_property": ["HSE06 single point with band energies, 2 runs (28 atoms, 15 k-points, bands at 3 k-points, spin-polarised): 57 s to 1.9 min each on 32 vCPUs (Intel Xeon).", "PBEsol+U single point, 6 runs (28 atoms, 9 k-points, spin-polarised): 21 to 45 s each on 4 vCPUs, summing to 3.2 min.", "PBEsol+U search for the lowest filling of the orbitals (28 atoms, 9 k-points, spin-polarised, light settings): 4.3 min on 4 vCPUs (AMD EPYC).", "r²SCAN single point with independent-particle optics, 2 runs (28 atoms, 108 k-points, spin-polarised): 68 s (1 k-point for the optics, 83 empty bands) and 39 min (137 empty bands, k·p interpolation between the k-points) on 16 vCPUs (Intel Xeon).", "Together these used 13 vCPU-hours."]}}